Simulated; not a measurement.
{"formula": "Pr2(HPO3)3·H2O", "space_group": "P2_1/c", "property": "point defect", "of": {"defect": "S on O's site", "site": ["O", "4e", 0.1924, 0.6718, 0.6435]}, "method": {"name": "r²SCAN supercell at one k-point, searched from several starting structures in PBEsol, corrected for its size, and set against HSE06's band edges", "program": "VASP 6.6.1, with our DFT code for the band edges and the permittivity, and pydefect 0.10.1 for the correction", "known_error": "This sort of defect wasn't checked systematically, but donors' levels deeper than 0.1 eV were 0.4 eV from measured ones on average, and anion vacancies' 0.6 eV; formation energies were 0.5 eV off for Schottky and Frenkel pairs, nearly all in halides, and a like calculation of neutral oxygen vacancies was 0.8 eV off."}, "notes": ["Aligned by the mean electrostatic potential, HSE06's valence-band top lies 0.79 eV below r²SCAN's, and its conduction-band bottom 0.37 eV above r²SCAN's, whose gap is 6.26 eV with the supercell's settings. The 4f electrons of Pr are held in the core, so any band edge, level or trapping that they would bring is left out. Unless it is said below, a deep level stays put while those edges move, so its depth changes by that edge's shift.", "An electron that might trap itself beside it wasn't sought. Only the nearest neighbours are listed, so longer bonds may be left out. HSE06 often makes so wide a gap too narrow, by a few tenths of an eV or, in the widest, by over 2 eV, so levels may lie further from one edge or both than is given, and one just inside the true gap may be missed. The edges' error also passes into the formation energies of charged states, and of those with a shallow or localised carrier.", "The remaining notes are on the crystal's structure and ground state.", "Pr is calculated as trivalent, with its 4f electrons held in the core, so their moment and levels are left out. Its PAW file is pslibrary's, regenerated with an added f projector that was set by agreement with VASP.", "The gap in r²SCAN is usually too narrow, but the 4f levels that are left out, above all Pr's and Tb's, can really lie inside a wide gap, and make the real one narrower still."], "caution": "Some of these results are doubtful; see the notes after them.", "values": {"host_band_gap_eV": 7.43, "stable_charges": [2, 0], "further_charges_may_be_stable": true, "transition_levels": [{"charges": "+2/0", "above_valence_band_eV": 1.27, "below_conduction_band_eV": 6.16}], "formation_energy_with_fermi_level_at_valence_band_top_eV": {"+2": -1.92, "+1": -0.6, "0": 0.62}, "formation_energy_with_fermi_level_in_mid_gap_eV": 0.62, "growth_for_these_energies": {"chemical_potentials_from_elements_at_0_K_eV": {"S": -0.51, "O": -3.19}, "in_equilibrium_with": ["the phases into which the crystal would decompose, in its place", "solid PH₃ from our own calculations", "solid (H₃PO₄)₂·H₂O from the Materials Project", "solid PrPO₄ from the Materials Project", "solid H₂S from the Materials Project"]}, "capture_of_a_carrier": {"charge_before": 2, "captures": "electron", "zero_phonon_line_eV": 6.11, "relaxation_energy_eV": 2.99, "mean_phonon_energy_meV": null, "huang_rhys_factor": null, "classical_barrier_to_nonradiative_capture_eV": null, "emission_peak_if_radiative_eV": 3.12, "emission_width_at_300_K_eV": 1.11}}, "structure": {"cell": {"a": 9.634, "b": 8.048, "c": 13.611, "beta": 113.51}, "sites": [["Pr", "4e", 0.0903, 0.2129, 0.4619], ["Pr", "4e", 0.317, 0.0791, 0.2676], ["H", "4e", 0.1439, 0.7453, 0.3339], ["H", "4e", 0.2784, 0.0713, 0.8298], ["H", "4e", 0.3053, 0.7294, 0.5213], ["H", "4e", 0.3603, 0.0307, 0.7515], ["H", "4e", 0.5026, 0.6077, 0.4794], ["P", "4e", 0.0446, 0.6159, 0.3289], ["P", "4e", 0.2678, 0.6953, 0.1001], ["P", "4e", 0.4447, 0.2489, 0.0542], ["O", "4e", 0.0571, 0.1682, 0.1142], ["O", "4e", 0.0609, 0.0885, 0.2895], ["O", "4e", 0.1398, 0.0362, 0.8797], ["O", "4e", 0.1444, 0.5641, 0.0446], ["O", "4e", 0.1924, 0.6718, 0.6435], ["O", "4e", 0.3362, 0.1894, 0.1052], ["O", "4e", 0.3447, 0.1165, 0.7973], ["O", "4e", 0.3431, 0.1557, 0.4529], ["O", "4e", 0.4115, 0.6185, 0.181], ["O", "4e", 0.4179, 0.6597, 0.8707]], "relaxed_in": "r²SCAN", "starting_structure": "a measured one from the Crystallography Open Database"}, "ground_state": {"method": "r²SCAN", "program": "our DFT code", "energy_above_hull_meV_per_atom": 29, "magnetic_order_without_4f_moments": "none"}, "notes_on_the_results": {"notes": ["Charges from +2 to −2 were calculated, in a supercell of 160 atoms whose images lie 12.6 Å apart. There, at one mean-value k-point, away from Γ, VASP relaxed 17 defect structures with PBEsol, and then, with r²SCAN, the best at each charge that the defect held. A relaxation stops, often at its first step in the second functional, once it is predicted to gain under 4 meV more in the first or 8 meV in the second, and that gain is counted. One that runs out of steps may have up to 50 meV left. The size correction (after Kumagai and Oba) uses a static permittivity of 6.5 to 7.5 by axis. Of three sites it is on the one that is lowest at a charge of 0, by 0.29 and 0.37 eV in PBEsol. Its other charges were started only there, and on another site its levels may differ. Of the ten sites that O has, only three were calculated.", "The level (+2/0) takes more than one electron at once, but there the charge +1 lies 0.04 eV higher, so near that a negative U isn't shown.", "At a charge of 0, it has 1 P at 1.99 Å, 1 H at 2.76 Å and 2 Pr at 2.88 Å, where O had 1 P at 1.54 Å, 1 H at 2.37 Å and 2 Pr at 2.60 to 2.69 Å, and lies 0.5 Å off the site, and one H atom has moved 0.8 Å away from the defect's site. At a charge of +2, it has 1 O at 1.69 Å, where O had 1 P at 1.54 Å, and lies 1.2 Å off the site. At a charge of −2, it has 1 H at 2.44 Å, 3 Pr at 2.68 to 2.95 Å and 2 P at 3.21 to 3.28 Å, where O had 2 P at 1.54 to 3.38 Å, 1 H at 2.37 Å and 2 Pr at 2.60 to 2.69 Å, and lies 1.1 Å off the site, and one P atom has moved 1.1 Å away from the defect's site.", "By these energies the crystal can't form from H₂ and O₂ at 1000 K and 1 bar (−0.71 eV for H and −1.10 eV for O), so, of the growths that its competing phases allow, the one that needs the least of those gases is taken, whether or not it is the best. These energies put the crystal 29 meV per atom above its competing phases of other formulas, which is within the functional's error, so it is taken as level with them, which narrows the chemical potentials' range or fixes them.", "At a charge of +2 the defect can capture an electron from the conduction-band bottom, which frees 6.11 eV. The atoms then rearrange, by 11.8 amu^½ Å in mass-weighted distance, and give 2.99 eV to phonons, so the emission peaks at 3.12 eV. Of that relaxation, 0.33 eV is the correction for the cell's size, mostly for the ions' polarisation beyond it. The motion and its forces are only those within the cell. An atom moves by 1.5 Å or more, so that distance is too long if a like site lies nearer. By the forces that set off that motion, the phonons' mean energy is 62 meV, and so the Huang–Rhys factor is 48. That makes the band 1.01 eV wide at half its height in the cold, and 1.11 eV at 300 K. The two states' parabolas cross 0.81 eV up, which is the classical barrier to capture without light. Any error in HSE06's gap passes into these energies. This capture is at the level (+2/+1), 1.31 eV above the valence-band top and 6.11 eV below the conduction-band bottom. That isn't among the levels above, since the state at a charge of +1 misses being stable by 0.04 eV where it comes nearest. In that state, with one unpaired electron and 64% of the atoms' spin on one S, it has 1 P at 2.06 Å, 1 H at 2.84 Å and 1 Pr at 2.93 Å, where O had 1 P at 1.54 Å, 1 H at 2.37 Å and 1 Pr at 2.60 Å, and lies 0.4 Å off the site, and one H atom has moved 0.9 Å away from the defect's site. One pair of parabolas doesn't describe so long a move, so the phonons' energy, the Huang–Rhys factor and the barrier can't be trusted. The electron is taken from its band's edge, though by this method it first traps itself in this crystal, by 0.98 eV, which would lower the zero-phonon line by as much. In our tests in GaN, this method's emission peaks were 0.15 to 0.9 eV too low.", "At a charge of −2, but for the move of the conduction-band bottom to HSE06's, electrons are bound hardly more deeply than in the perfect crystal, if at all, and may lie on the host. So that charge isn't counted. Whether a charge more negative than 0 is stable isn't known, since that turns on an energy that this method can't give.", "These numbers aren't settled, and are only for information. With the Fermi level at the valence-band top, the formation energy came out at 7.28 eV at a charge of −1 and 12.70 eV at −2. Counted from the valence-band top, the runs put the level (0/−2) at 6.04 eV.", "With the Fermi level less than 0.96 eV above the valence-band top its energy is below zero, so it would form until it had pushed the Fermi level back."]}, "run_times": {"this_property": ["Our DFT code, r²SCAN single point (80 atoms, 12 k-points): 16 s on 16 vCPUs (Intel Xeon).", "Our DFT code, HSE06 single point with band energies (80 atoms, 9 k-points, bands at 2 k-points): 4.7 min on 32 vCPUs (Intel Xeon).", "Our DFT code, r²SCAN single point with band energies (80 atoms, 24 k-points, bands at 4 k-points): 43 s on 16 vCPUs (Intel Xeon).", "Our DFT code, r²SCAN DFPT Γ-point phonons, permittivity and Born charges with their ground state (80 atoms, 12 k-points): 75 min on 16 vCPUs (AMD EPYC).", "pydefect, finite-size charge corrections, 19 runs: 2 to 3 s each on 4 vCPUs (AMD EPYC), summing to 49 s.", "Its runs, timed or not, include those on the perfect crystal, and any on an element, but not those behind its hull of competing phases."]}}